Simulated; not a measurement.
{"formula": "AgI", "space_group": "P6_3mc", "property": "the elastic constants, and the bulk, shear and Young's moduli", "method": {"name": "small strains, starting from the crystal as relaxed in optB88-vdW", "program": "VASP 6.6.1", "run_in": "optB88-vdW", "as_run": ["VASP strained the relaxed crystal, in optB88-vdW."], "in_general": "The cell is strained slightly along each independent direction, its atoms are relaxed, and the elastic constants are read from the stresses, in the ground state's own method and magnetic order. The moduli are Hill's means for a dense polycrystal at 0 K. They say how a perfect crystal gives at first, and nothing of when it yields or breaks. Our DFT code, VASP or ABINIT gives the forces and stresses, and our own scripts fit the constants to them. Outside our DFT code they also relax the atoms, and they correct VASP's stress for its cutoff."}, "notes": ["VASP strained the relaxed crystal, in optB88-vdW."], "caution": "Some of these results are doubtful; see the notes after them.", "structure": {"cell": {"a": 4.643, "c": 7.637}, "sites": [["Ag", "2b", "1/3", "2/3", 0], ["I", "2b", "1/3", "2/3", 0.3729]], "relaxed_in": "optB88-vdW", "starting_structure": "a measured one from the Crystallography Open Database"}, "values": {"bulk_modulus_in_GPa": null, "shear_modulus_in_GPa": null, "Young's_modulus_in_GPa": null}, "notes_on_the_results": {"notes": ["Stiffness: no reliable result. Two cells with opposite strains lie on average 0.04 meV per atom lower than they would if their stress were linear in the strain, so the stresses give no reliable elastic constants. That happens where the atoms are about to shift off their places, and any strain of that kind tips them.", "A linear fit to the stresses all the same gives, in GPa, C₁₁ = 34.6, C₁₂ = 26.8, C₁₃ = 25.2, C₃₃ = 41.2, C₄₄ = 3.4 (atoms relaxed under strains of about 1%, x along a and y in the plane of a and b). Hill's mean of those gives a bulk modulus of 29.4 GPa and a shear modulus of 4.2 GPa. These numbers may be far off, and don't count as results."]}, "run_times": {"this_calculation": ["The learned potential PET-OMat, finite-difference Hessian to precondition DFT's relaxation, 5 runs (4 atoms): 8 to 9 s each on 4 vCPUs (Intel Xeon), summing to 42 s.", "VASP, optB88-vdW relaxation in a fixed cell for the elastic constants, 5 runs (4 atoms, 196 k-points): from 74 s (2 steps) to 3.7 min (3 steps) on 16 vCPUs, summing to 9.5 min.", "Together these used 2.6 vCPU-hours."]}}